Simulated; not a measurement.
{"formula": "MnS", "space_group": "Fm-3m", "property": "relaxed structure and ground state", "method": {"name": "rVV10", "program": "VASP 6.6.1", "in_general": "The crystal is relaxed with density functional theory in VASP, a plane-wave PAW code, using rVV10, a nonlocal van der Waals functional, with spin. DFT starts from a learned potential's guess (PET-MAD or PET-OMat) where that lies near the starting structure, and from the starting structure too where the guess goes far. A few collinear magnetic orders are tried wherever a moment survives, and the relaxation keeps the starting symmetry unless such an order lowers it. All this is at 0 K, for perfectly ordered crystals, without zero-point energy, spin–orbit coupling or a Hubbard U. VASP gives the energies, forces and stresses, and our own optimiser moves the atoms and the cell, with the stress corrected for the finite cutoff.", "caveats": ["This functional's exchange is a GGA's, which makes a magnetic insulator's gap far too narrow, or closes it. In our test rev-vdW-DF2 gave NiCl₂ 1.0 eV, where HSE06 gave 4.2."]}, "notes": ["This functional's exchange is a GGA's, which makes a magnetic insulator's gap far too narrow, or closes it. In our test rev-vdW-DF2 gave NiCl₂ 1.0 eV, where HSE06 gave 4.2."], "values": {"volume_Å3_per_atom": 17.19, "density_g_per_cm3": 4.2, "formation_energy_eV_per_atom": -0.527, "band_gap_eV": 0.67, "least_direct_gap_eV": 1.03, "magnetic_order": "antiferromagnetic", "net_spin_moment_μB_per_formula_unit": 0.0, "largest_atomic_spin_moment_μB": 4.07}, "structure": {"cell": {"a": 5.162}, "sites": [["Mn", "4a", 0, 0, 0], ["S", "4b", 0.5, 0.5, 0.5]], "relaxed_in": "rVV10", "starting_structure": "a measured one from the Crystallography Open Database", "before_relaxation": {"space_group": "Fm-3m", "cell": {"a": 5.224}, "sites": [["Mn", "4a", 0, 0, 0], ["S", "4b", 0.5, 0.5, 0.5]]}}, "measured": ["Measured at an unlisted temperature: a = 5.224 Å (Wyckoff, Crystal Structures, volume 1, 1963; COD 9008675). The relaxed volume is 3.5% smaller."], "notes_on_the_results": {"notes": ["Relaxed MnS: space group Fm-3m, 2 atoms in the primitive cell, 17.19 Å³ per atom, 4.20 g/cm³", "Neighbours: Mn has 6 S at 2.58 Å [MnS₆ octahedron]. S has 6 Mn at 2.58 Å. The shortest Mn–Mn distance is 3.65 Å.", "Formation energy: −0.527 eV per atom, from antiferromagnetic γ-Mn (space group I4/mmm, not its usual form) and orthorhombic S₈ (space group Fddd).", "Magnetism: antiferromagnetic, with no net moment. Spins are opposed in half of the Mn–Mn pairs at 3.65 Å and in all at 5.16 Å. The spins form alternating (111) layers, 3.0 Å apart. The pairs that S bridges at over 140° are Mn–S–Mn at 5.16 Å (180°), all opposed. The moments within atomic spheres, whose radii are about 0.4 of each atom's shortest bond and so grow with it, are Mn ±4.07 μB.", "This is the lowest state found from five collinear starts. On the structure relaxed from parallel spins, rougher runs with fewer k-points give the states these energies in meV per Mn, by the share of Mn–Mn pairs that are opposed: this order (half at 3.62 Å and all at 5.12 Å), −143; 2/3 at 3.62 Å and 1/3 at 5.12 Å, −62; 1/4 at 3.62 Å and half at 5.12 Å, −55; 2/3 at 3.62 Å and none at 5.12 Å, −29; parallel, 0. With each relaxed and with the full k-points, this state lies 146 meV per Mn below parallel spins. In the list, the states at −62, −55, −29 and 0 are metals.", "This order strains the crystal by up to 0.6%, which is averaged out in the structure above.", "Band gap (rVV10): 0.67 eV, indirect. The least direct gap is 1.03 eV. That is in the zone of the magnetic cell, which is twice as large as the crystal's primitive cell and folds its bands."]}, "run_times": {"this_calculation": ["VASP, rVV10 single point, 9 runs (spin-polarised): from 13 s (2 atoms, 5×5×5 k-mesh, light settings) to 90 s (8 atoms, 432 k-points, light settings) on 16 vCPUs, summing to 7.5 min.", "The learned potential PET-OMat, finite-difference Hessian to precondition DFT's relaxation, 3 runs: from 8 s to 9 s (both of those: 2 atoms) on 4 vCPUs (Intel Xeon), summing to 25 s.", "VASP, rVV10 relaxation, 3 runs (spin-polarised, 3 steps): from 72 s (2 atoms, 12×12×12 k-mesh) to 2.1 min (2 atoms, 15×15×15 k-mesh) on 16 vCPUs, summing to 5.1 min.", "VASP, rVV10 single point with band energies (4 atoms, 256 k-points, bands at 214 k-points, spin-polarised): 67 s on 16 vCPUs (AMD EPYC).", "Together these used 3.7 vCPU-hours."]}}